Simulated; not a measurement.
{"formula": "CaYNi2Al4", "space_group": "Amm2", "property": "plasma frequency and Fermi velocity", "method": {"name": "r²SCAN", "program": "The DFT code and BoltzTraP2 26.3.1", "known_error": "In our tests on 28 metals, its plasma frequencies missed the measured ones by 13% in the median and were mostly too high, most of all in the magnets Fe and FeSn, at 1.7 and 2.6 times the measured."}, "notes": ["BoltzTraP2 interpolated the bands from 630 irreducible k-points. The sums over the Fermi surface are at 300 K, without spin–orbit coupling. The plasma frequency is Drude's, unscreened. All electrons are taken to have one mean free path λ, which isn't calculated. Correlations that make electrons heavier are left out."], "structure": {"cell": {"a": 6.955, "b": 4.029, "c": 10.326}, "sites": [["Ca", "2a", 0, 0, 0], ["Y", "2b", 0.5, 0, 0.11], ["Ni", "2a", 0, 0, 0.2716], ["Ni", "2b", 0.5, 0, 0.8366], ["Al", "4c", 0.1942, 0, 0.7221], ["Al", "4c", 0.3082, 0, 0.3887]], "relaxed_in": "r²SCAN", "starting_structure": "a calculated one from the Open Quantum Materials Database"}, "values": {"plasma_frequency_eV": 4.01, "rms_fermi_velocity_1e5_m_per_s": 4.66, "resistivity_times_mean_free_path_1e-16_ohm_m2": 15.4, "lowest_plasma_frequency_eV": 3.51, "highest_plasma_frequency_eV": 4.79, "resistivity_times_mean_free_path_along_best_axis_1e-16_ohm_m2": 11.8, "resistivity_times_mean_free_path_along_worst_axis_1e-16_ohm_m2": 19.4}, "ground_state": {"method": "r²SCAN", "program": "dft", "energy_above_hull_meV_per_atom": 9, "magnetic_order": "none"}, "notes_on_the_results": {"notes": ["The plasma frequency is 4.79 eV along b, 3.61 along c and 3.51 along a, with a root mean square of 4.01. On their own k-mesh, these sums have 0.51 states per eV and atom at the Fermi level.", "The resistivity times λ is 11.8 × 10⁻¹⁶ Ω m² along b, 17.0 along c and 19.4 along a, with a harmonic mean of 15.4."]}, "run_times": {"this_property": ["r²SCAN single point with band energies (8 atoms, 288 k-points, bands at 102 k-points): 30 s on 4 vCPUs (AMD EPYC).", "r²SCAN single point with band energies, 4 runs (8 atoms, 288 k-points): from 15 s (bands at 320 k-points) to 22 s (bands at 630 k-points) on 16 vCPUs (AMD EPYC), summing to 75 s.", "BoltzTraP2, band interpolation and Boltzmann transport, 3 runs (8 atoms, 5 bands): from 6 s (264 irreducible k-points) to 9 s (630 irreducible k-points) on 4 vCPUs (AMD EPYC), summing to 24 s.", "Together these used 24 vCPU-minutes."]}}